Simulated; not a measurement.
{"formula": "TlMoOI4", "space_group": "C2", "property": "effective masses", "method": {"name": "r²SCAN+U+rVV10 without spin–orbit coupling or phonons, as the bare bands' conductivity masses, averaged over each edge's carriers at 300 K", "program": "The DFT code and BoltzTraP2 26.3.1"}, "notes": ["The layers lie in the bc plane.", "A carrier's mass is the harmonic mean over directions.", "The distance to the next band is the least at one k-point, among the states within 0.1 eV of the edge.", "Spin–orbit coupling on its heavy atoms can change the masses markedly.", "The moments are held in their order, which a real crystal may have lost at 300 K. Another order, even of nearly the same energy, can halve or double a heavy mass.", "These masses can depend strongly on the U, and with the same U two codes differed by a quarter in one of our tests. Real carriers in such a crystal may hop as small polarons, which are left out.", "The remaining notes are on the crystal's structure and ground state.", "r²SCAN+U+rVV10 can choose the wrong magnetic order, or give one to a crystal that really has none.", "A U can give moments to a compound with one d electron that really has none, as it does the metal SrVO₃, and VO₂, whose ions really pair."], "caution": "Some of these results are doubtful; see the notes after them.", "values": {"electron_mass_mₑ": 3.7, "electron_masses_by_direction_mₑ": {"along b": 1.6, "at 23° from [101]": 6.0, "at 9° from [10−1]": 50}, "electron_mass_within_layers_mₑ": 2.8, "electron_density_of_states_mass_mₑ": 6.5, "effective_density_of_conduction_states_at_300_K_per_cm3": 4.1e+20, "distance_to_the_next_conduction_band_of_its_spin_eV": 0.03, "hole_mass_mₑ": 1.1, "hole_masses_by_direction_mₑ": {"at 17° from the normal to the ab plane": 0.52, "along b": 1.8, "at 17° from a": 4.3}, "hole_mass_within_layers_mₑ": 1.0, "hole_density_of_states_mass_mₑ": 1.3, "effective_density_of_valence_states_at_300_K_per_cm3": 3.7e+19, "distance_to_the_next_valence_band_of_its_spin_eV": 0.14}, "structure": {"cell": {"a": 14.354, "b": 3.998, "c": 8.214, "beta": 107.22}, "sites": [["Tl", "2a", 0, 0, 0], ["Mo", "2b", 0, 0.4124, 0.5], ["O", "2b", 0, 0.9816, 0.5], ["I", "4c", 0.1384, 0.5031, 0.3347], ["I", "4c", 0.1451, 0.4977, 0.8052]], "relaxed_in": "r²SCAN+U+rVV10 (U = 2.7 eV on Mo)", "starting_structure": "a calculated one from the Open Quantum Materials Database"}, "ground_state": {"method": "r²SCAN+U+rVV10", "program": "dft", "energy_above_hull_meV_per_atom": 105, "magnetic_order": "antiferromagnetic"}, "notes_on_the_results": {"notes": ["The gap of these bands, 0.72 eV, is well under HSE06's, 1.21, so their edges may be other states than the real ones, or have other shapes.", "The magnetic cell is twice as large as the crystal's primitive cell. That folds the bands, so the next band can be the same one, brought from another wavevector.", "The remaining notes are on the crystal's structure and ground state.", "The gap in r²SCAN+U+rVV10 may be too narrow, but a U on Mo or W can also open a gap in a crystal that is really a metal."], "on_the_method": {"known_error": "We have no test on magnets or on bands as narrow as its electrons', whose masses depend strongly on the functional and the U, and whose real carriers often hop as small polarons."}}, "run_times": {"this_property": ["r²SCAN+U+rVV10 single point with band energies, 7 runs (14 atoms, 96 k-points, spin-polarised): from 51 s (bands at 1 k-point) to 4.1 min (bands at 320 k-points) on 16 vCPUs (Intel Xeon), summing to 14 min.", "BoltzTraP2, band interpolation and Boltzmann transport (14 atoms, 12 bands, 539 irreducible k-points): 17 s on 4 vCPUs (AMD EPYC).", "Together these used 3.8 vCPU-hours."]}}